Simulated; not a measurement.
{"material": "Two layers of SnS₂, antiparallel, under a vertical pressure of 8 GPa", "series": ["Two layers of SnS₂, antiparallel: the vertical pressure changes"], "method": "Plane-wave PAW DFT in VASP, with static nuclei and a dipole correction, for a free-standing stack. It's relaxed in r²SCAN+rVV10 at 380 eV and 12×12 k-points, and again in each of rev-vdW-DF2, optB86b-vdW and LDA, on that method's own lattice. The lattice is the lone layer's. HSE06-D3(BJ) gives single points on the r²SCAN+rVV10 structures, at 350 eV and 9×9 k-points. Levels are generalised Kohn–Sham ones, on the mesh and the lines of symmetry, or for HSE06 on its mesh and at the main method's edges and valleys. Spin–orbit coupling is left out unless it's named, and starts with spin were tried in r²SCAN+rVV10. Each layer's type of structure is assumed, and it may never have been made in that form. The whole upper layer is shifted along the cell's long diagonal, and at each shift only its mean place in the plane is held. Each stacking keeps its symmetry, which in the hollows is threefold. Barriers and stresses are read from a Fourier series through those energies and slopes. The pressure is a constant force on the outermost atoms, whose work the energies include. Real bilayers switch by moving their walls, so the barrier gives no coercive field. The FFT grids are set by hand, so that compared runs share them, and VASP warns wherever one is under its accurate size.", "definitions": "In the eclipsed stacking the facing anions lie over each other, and the hollow ones are a third and two thirds of the cell's long diagonal from it. A stacking's letters are its planes' sites from the bottom, with capitals for the anions and a space between layers. Two layers are parallel if the sites run the same way from the first plane of each to its second. The binding energy is against the layers alone on the same lattice, per area of one interface, and a spacing is between the facing planes of atoms. The potential's step is the electrostatic potential in the vacuum above less that below, and so is positive where the dipole points up. An electron's vacuum level is that much higher below than above. The polarisation is the dipole per area, which is ε₀ times the step. The moved electrons are those that cross the middle of a gap as the layers are put together.", "known_errors": ["Against measurements, r²SCAN+rVV10's mean absolute error, as a share of their mean, is 16% for the steps of BN's and four dichalcogenides' parallel stacks of 2 to 6 layers (chiefly Wang et al., arXiv:2108.07659, and Cao et al., arXiv:2407.20303; 14 values, mostly too low; 18% in changes between like cases, with 13 of 16 the right way; mark met); 2.8% for a BN bilayer's steps up to 1.7 GPa (arXiv:2609.30491; 5 values, mostly too high; 13% in changes between like cases, with 10 of 10 the right way; mark met); 6% for the splittings at K between the layers of WSe₂ (2 values; 36% in changes between like cases, with 1 of 1 the right way; mark met); 7% for bilayers' shear modes (10 values, mostly too low; 29% in changes between like cases, with 4 of 4 the right way; mark met); 6% for their breathing modes (7 values, mostly too low; 48% in changes between like cases, with 5 of 5 the right way; mark met); 51% for a shear wall's width in WS₂ (Weston et al., arXiv:1911.12664, who don't define it; 1 value, too high; mark missed); 0.3% for hexagonal layers' lattice constants, against their bulk crystals' (11 values, mostly too high; 2.2% in changes between like cases, with 53 of 53 the right way; mark met); 1.6% for the distances between layers' middles, against their bulk crystals' (13 values, mostly too high; 3.4% in changes between like cases, with 67 of 67 the right way; mark met). The marks are our own, and were set beforehand.", "Barriers and binding energies weren't checked against measurements. In an early sample of these bilayers, the bridge's energy differs from the RPA's by 6% (40 cases, and 30% at worst) in r²SCAN+rVV10, and by 77% (40 cases, mostly above, and 124% at worst) in HSE06-D3(BJ). Neither the RPA nor HSE06-D3(BJ) has its own spacings, on which that energy depends steeply.", "The LDA has no long-range dispersion. Its binding energies in an early sample of bilayers differ from r²SCAN+rVV10's by 34% (144 cases, mostly below, and 50% at worst).", "In an early sample, Quantum ESPRESSO differs from VASP by 7% (47 cases, mostly below, and at worst −9.9 against +1.9 mV) in the step, and 11% (56 cases, mostly below, and 18% at worst) in the bridge's energy. Each such percentage is the sum of the differences' sizes over the sum of the values'. A later case can differ by more than the sample's worst.", "A Janus layer's own step differs between the codes through Quantum ESPRESSO's potentials, which were made for PBE. In one MoSSe layer its step is 11% under VASP's with PseudoDojo's and 5% over with SG15's, while harder potentials move VASP's by under 2%.", "Band edges and gaps weren't checked against measurements. These methods' gaps, HSE06's included, are usually under a free layer's quasiparticle gap."], "layers_from_the_bottom": [{"layer": "SnS₂", "structure": "octahedral (T)", "r²SCAN+rVV10": {"own_lattice_constant_A": 3.655, "strain_percent": 0.0, "size_of_its_own_step_V": 0.0}}], "symmetry": "The two hollow stackings are each other's mirror images, with the same energy and opposite dipoles. So only the first is listed, and the bridge and the eclipsed stacking have no vertical dipole.", "lattice_constant_A": {"r²SCAN+rVV10": 3.655, "rev-vdW-DF2": 3.676, "optB86b-vdW": 3.669, "LDA": 3.619}, "stackings": {"first hollow": {"sites": "AbC AcB", "spacing_A": {"r²SCAN+rVV10": 2.416, "rev-vdW-DF2": 2.297, "optB86b-vdW": 2.305, "LDA": 2.221}, "potential's_step_mV": {"r²SCAN+rVV10": 78.5, "rev-vdW-DF2": 97.8, "optB86b-vdW": 94.1, "LDA": 112.3, "HSE06-D3(BJ)": 73.9}, "upward_force_left_on_the_upper_layer_eV_per_A_per_cell": {"HSE06-D3(BJ)": -0.181}, "electrons_moved_up_1e12_per_cm2": {"r²SCAN+rVV10": [-2.97]}, "rise_of_the_mean_potential_at_the_atoms_between_the_layers_mV": {"r²SCAN+rVV10": 76.8, "rev-vdW-DF2": 97.3, "rev-vdW-DF2 with spin–orbit coupling": 97.6, "optB86b-vdW": 93.9, "LDA": 112.1, "HSE06": 68.9}, "shear_mode_of_rigid_layers_per_cm": {"r²SCAN+rVV10": 41.8, "rev-vdW-DF2": 43.7, "optB86b-vdW": 43.5, "LDA": 45.6}, "breathing_mode_of_rigid_layers_per_cm": {"r²SCAN+rVV10": 70.0, "rev-vdW-DF2": 71.1, "optB86b-vdW": 70.7, "LDA": 74.3}, "gap_eV": {"r²SCAN+rVV10": 1.531, "rev-vdW-DF2": 1.027, "rev-vdW-DF2 with spin–orbit coupling": 1.022, "optB86b-vdW": 1.062, "LDA": 0.948, "HSE06": 2.078}, "valence_and_conduction_edges_against_the_vacuum_above_eV": {"r²SCAN+rVV10": [-6.708, -5.177], "rev-vdW-DF2": [-6.477, -5.451], "rev-vdW-DF2 with spin–orbit coupling": [-6.469, -5.447], "optB86b-vdW": [-6.45, -5.388], "LDA": [-6.361, -5.413], "HSE06": [-7.033, -4.956]}, "their_places": {"r²SCAN+rVV10": ["0.38 of the way from Γ to K, with 51% and 49% on the layers from the bottom", "M, with 24% and 76% on the layers from the bottom"], "rev-vdW-DF2 with spin–orbit coupling": ["0.38 of the way from Γ to K, with 52% and 48% on the layers from the bottom", "M, with 24% and 76% on the layers from the bottom"], "HSE06": ["0.38 of the way from Γ to K, with 51% and 49% on the layers from the bottom", "M, with 26% and 74% on the layers from the bottom"]}}, "bridge": {"sites": "midway between the hollows", "energy_over_the_first_hollow_meV_per_cell": {"r²SCAN+rVV10": 84.48, "LDA": 96.27, "HSE06-D3(BJ)": 96.41}, "spacing_A": {"r²SCAN+rVV10": 2.525, "LDA": 2.325}, "upward_force_left_on_the_upper_layer_eV_per_A_per_cell": {"HSE06-D3(BJ)": -0.165}}, "eclipsed": {"sites": "AbC CbA", "energy_over_the_first_hollow_meV_per_cell": {"r²SCAN+rVV10": 471.7, "rev-vdW-DF2": 521.76, "optB86b-vdW": 515.22, "LDA": 531.99, "HSE06-D3(BJ)": 527.29}, "spacing_A": {"r²SCAN+rVV10": 3.124, "rev-vdW-DF2": 3.073, "optB86b-vdW": 3.074, "LDA": 3.029}, "upward_force_left_on_the_upper_layer_eV_per_A_per_cell": {"HSE06-D3(BJ)": -0.139}}}, "sliding_between_the_hollows": {"change_in_the_step_from_the_first_to_the_second_mV": {"r²SCAN+rVV10": -156.9, "rev-vdW-DF2": -195.5, "optB86b-vdW": -188.3, "LDA": -224.5, "HSE06-D3(BJ)": -147.7}, "half_the_change_in_polarisation_pC_per_m": {"r²SCAN+rVV10": 0.695, "rev-vdW-DF2": 0.866, "optB86b-vdW": 0.833, "LDA": 0.994, "HSE06-D3(BJ)": 0.654}, "methods_agree_on_that_change's_sign": "yes", "barrier_from_the_lower_hollow_meV_per_cell": {"r²SCAN+rVV10": 84.48, "LDA": 96.27}, "barrier_from_the_lower_hollow_meV_per_A2": {"r²SCAN+rVV10": 7.301, "LDA": 8.487}, "largest_shear_stress_out_of_the_lower_hollow_MPa": {"r²SCAN+rVV10": 1718.0, "rev-vdW-DF2": 1842.0, "optB86b-vdW": 1834.0, "LDA": 2013.0}}, "lone_wall_between_opposite_domains": {"model": "These are worked out from each method's sliding curve and the layer's stiffness, by the continuum Frenkel–Kontorova model of two flat sheets that share the strain, and not from a cell with a wall in it. A shear wall runs along the slip, and a tensile one across it. The width is the slip over its steepest gradient.", "layer's_C11_and_C12_N_per_m": {"r²SCAN+rVV10": [81.4, 19.9], "rev-vdW-DF2": [72.2, 17.1], "optB86b-vdW": [73.3, 17.4], "LDA": [77.5, 18.6]}, "shear_wall's_energy_eV_per_nm": {"r²SCAN+rVV10": 1.635, "rev-vdW-DF2": 1.606, "optB86b-vdW": 1.61, "LDA": 1.693}, "shear_wall's_width_nm": {"r²SCAN+rVV10": 1.71, "rev-vdW-DF2": 1.57, "optB86b-vdW": 1.58, "LDA": 1.54}, "tensile_wall's_energy_eV_per_nm": {"r²SCAN+rVV10": 2.66, "rev-vdW-DF2": 2.6, "optB86b-vdW": 2.609, "LDA": 2.746}, "tensile_wall's_width_nm": {"r²SCAN+rVV10": 2.78, "rev-vdW-DF2": 2.54, "optB86b-vdW": 2.56, "LDA": 2.49}}, "r²SCAN+rVV10_along_the_long_diagonal": {"shift_from_the_eclipsed_stacking_A": [0.0, 1.055, 2.11, 2.638, 3.165], "energy_meV_per_cell": [471.7, 269.04, 0.0, 45.51, 84.48], "spacing_A": [3.124, 2.775, 2.416, 2.471, 2.525], "potential's_step_mV": [0.0, 28.4, 78.5, 57.5, 0.0]}, "r²SCAN+rVV10_structure_in_the_first_hollow": {"cell_A": [[3.1655, -1.8276, 0.0], [3.1655, 1.8276, 0.0], [0.0, 0.0, 24.0]], "fractional_positions": {"S": "0.0000 0.0000 0.3309; 0.6667 0.6667 0.4496; 0.0000 0.0000 0.5503; 0.3333 0.3333 0.6691", "Sn": "0.3333 0.3333 0.3901; 0.6667 0.6667 0.6101"}}, "run_times": ["r²SCAN+rVV10 relaxation in VASP, 7 runs (3 to 6 atoms): 62 to 641 s each on 8 vCPUs (AMD EPYC, Intel Xeon).", "r²SCAN+rVV10 relaxation in VASP, 4 runs (6 atoms): 377 to 845 s each on 16 vCPUs (AMD EPYC, Intel Xeon).", "r²SCAN+rVV10 single point and bands in VASP (6 atoms): 119 s on 16 vCPUs (AMD EPYC).", "r²SCAN+rVV10 single points in VASP (6 atoms): 448 s on 8 vCPUs (Intel Xeon).", "rev-vdW-DF2 relaxation in VASP, 9 runs (3 to 6 atoms): 35 to 575 s each on 8 vCPUs (AMD EPYC, Intel Xeon).", "rev-vdW-DF2 single point and bands in VASP (6 atoms): 91 s on 8 vCPUs (AMD EPYC).", "rev-vdW-DF2 single point and bands with spin–orbit coupling in VASP (6 atoms): 302 s on 16 vCPUs (AMD EPYC).", "rev-vdW-DF2 single points in VASP (6 atoms): 185 s on 8 vCPUs (Intel Xeon).", "optB86b-vdW relaxation in VASP, 9 runs (3 to 6 atoms): 33 to 468 s each on 8 vCPUs (AMD EPYC, Intel Xeon).", "optB86b-vdW single point and bands in VASP (6 atoms): 110 s on 8 vCPUs (AMD EPYC).", "optB86b-vdW single points in VASP (6 atoms): 233 s on 8 vCPUs (AMD EPYC).", "LDA relaxation in VASP, 9 runs (3 to 6 atoms): 18 to 534 s each on 8 vCPUs (AMD EPYC, Intel Xeon).", "LDA single point and bands in VASP (6 atoms): 82 s on 8 vCPUs (Intel Xeon).", "LDA single points in VASP (6 atoms): 129 s on 8 vCPUs (Intel Xeon).", "HSE06-D3(BJ) single point in VASP, 3 runs (6 atoms): 507 to 1,215 s each on 32 vCPUs (AMD EPYC, Intel Xeon).", "r²SCAN+rVV10 single points with spin in VASP (6 atoms): 435 s on 8 vCPUs (AMD EPYC).", "r²SCAN+rVV10 single points of the layers, together and alone, in VASP (6 atoms): 249 s on 8 vCPUs (AMD EPYC)."]}